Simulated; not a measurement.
{"formula": "Y6RuBr10", "space_group": "P-1", "property": "magnetic ground state among collinear orders", "method": {"name": "r²SCAN+rVV10", "program": "dft", "known_error": "On insulators without a U in our tests, it told rightly whether a magnet has a net moment or is an antiferromagnet in 124 of 135, missed measured ordered moments by 0.4 μB on average, and gave an order to 9 of 22 that really have none. Its competing phases and elements may have used any of our builds. Put on one zero, their energies agreed within 0.13 meV per atom in nine of ten, but about one magnetic run in fifty ended in another state."}, "notes": ["The moments are spins alone, and a site's is that within a sphere whose radius is about 0.4 of its atom's shortest bond.", "A label such as Y1 counts that element's sites, in the structure's order."], "caution": "Some of these results are doubtful; see the notes after them.", "values": {"magnetic_order": "antiferromagnetic", "kind_of_order_is_decided_in_this_method": true, "net_moment_μB_per_formula_unit": 0.0, "site_moments_μB": {"Y1": [0.1, -0.1], "Y2": [0.1, -0.1], "Y3": [0.1, -0.1], "Ru": [0.17, -0.17]}, "list_of_orders": [{"order": "the ground state's order (spins opposed in all of the Ru–Ru pairs at 7.27 Å and half at 9.01 Å)", "energy_meV_per_magnetic_atom": -3.1}, {"order": "spins opposed in all of the Ru–Ru pairs at 7.27 Å and all at 9.01 Å", "energy_meV_per_magnetic_atom": -2.9}, {"order": "spins opposed in none of the Ru–Ru pairs at 7.27 Å and half at 9.01 Å", "energy_meV_per_magnetic_atom": -1.9}, {"order": "spins opposed in none of the Ru–Ru pairs at 7.27 Å and all at 9.01 Å", "energy_meV_per_magnetic_atom": -1.8}, {"order": "parallel spins on Ru with Y1, Y2 and Y3 opposed", "energy_meV_per_magnetic_atom": 0}]}, "structure": {"cell": {"a": 7.266, "b": 9.012, "c": 9.009, "alpha": 108.52, "beta": 97.18, "gamma": 106.27}, "sites": [["Y", "2i", 0.026, 0.6997, 0.9063], ["Y", "2i", 0.1221, 0.043, 0.7516], ["Y", "2i", 0.3772, 0.144, 0.1865], ["Ru", "1a", 0, 0, 0], ["Br", "2i", 0.0899, 0.3716, 0.8202], ["Br", "2i", 0.1977, 0.7297, 0.6376], ["Br", "2i", 0.2658, 0.0871, 0.4651], ["Br", "2i", 0.3671, 0.4677, 0.2792], ["Br", "2i", 0.4505, 0.8168, 0.0886]], "relaxed_in": "r²SCAN+rVV10", "starting_structure": "a calculated one from the Open Quantum Materials Database"}, "ground_state": {"method": "r²SCAN+rVV10", "program": "dft", "energy_above_hull_meV_per_atom": 4}, "notes_on_the_results": {"notes": ["By their coarse meshes of k-points, the list's energies can be several meV off.", "Spins are opposed in all of the Ru–Y2 pairs at 2.61 Å and in all of the Ru–Y1 pairs at 2.64 Å. The pairs that Br bridges at over 140° are Y–Br–Y at 5.88 Å (175°), all parallel; and Y–Br–Y at 5.90 Å (175°) and 5.99 Å (174°), all opposed.", "This is the lowest state found from nine collinear starts. The list's distances and energies, per Y or Ru atom, are from rougher runs with fewer k-points, on the structure relaxed from parallel spins. With the full k-points, and relaxed only where that promised a gain, this state lies 3.1 meV per Y or Ru atom below the state whose large Ru spins are parallel. Relaxing this order promised next to no gain, so its structure is the one to which the parallel start relaxed. The list leaves out further states, from −1.2 up.", "In r²SCAN+rVV10, a gap as narrow as this crystal's is often half the real one, or less."]}}